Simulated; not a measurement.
{"formula": "HfNi9Al2", "space_group": "P4/mmm", "property": "magnetic ground state among collinear orders", "method": {"name": "r²SCAN", "program": "dft", "known_error": "On metals of V to Ni other than oxides and halides in our tests, it told rightly whether a magnet has a net moment or is an antiferromagnet in 82 of 96, made strong magnets' net moments 14% too large on average, and gave moments to 13 of 22 that have no magnetic order. Its competing phases and elements may have used any of our builds. Put on one zero, their energies agreed within 0.13 meV per atom in nine of ten, but about one magnetic run in fifty ended in another state."}, "notes": ["The moments are spins alone, and a site's is that within a sphere whose radius is about 0.4 of its atom's shortest bond.", "A label such as Ni2 counts that element's sites, in the structure's order.", "The values with spin–orbit coupling rest on a further run, with no atom moved and the spins started along c. All the others leave it out.", "Moments that are too large can reverse the polarisation's sign, as they do in iron.", "In our tests r²SCAN made most magnetic metals' net moments too large, a few by over half. A weak moment can be several times too large, and even a large one may not be real."], "caution": "Some of these results are doubtful; see the notes after them.", "values": {"magnetic_order": "ferromagnetic", "kind_of_order_is_decided_in_this_method": false, "net_moment_μB_per_formula_unit": 1.62, "magnetisation_T": 0.14, "site_moments_μB": {"Hf": -0.04, "Ni2": 0.33, "Ni3": 0.34, "Ni4": 0.17}, "spin_polarisation_at_fermi_level_percent": -73, "with_spin_orbit": {"sizes_of_spin_moments_μB": {"Ni": {"from": 0.0, "to": 0.3}}, "net_spin_moment_μB_per_formula_unit": 1.36}, "without_it_on_the_same_k_points": {"sizes_of_spin_moments_μB": {"Ni": {"from": 0.0, "to": 0.3}}, "net_spin_moment_μB_per_formula_unit": 1.36}, "list_of_orders": [{"order": "parallel spins", "energy_meV_per_magnetic_atom": 0}, {"order": "spins opposed in none of the Ni3–Ni3 pairs at 3.42 Å and 1/5 at 7.21 Å (0.3 μB on only half of the Ni)", "energy_meV_per_magnetic_atom": 1.5}, {"order": "spins opposed in all of the Ni3–Ni3 pairs at 3.42 Å and 1/5 at 7.21 Å (0.2 μB on only 3/4 of the Ni)", "energy_meV_per_magnetic_atom": 18.7}, {"order": "no moments", "energy_meV_per_magnetic_atom": 26}]}, "structure": {"cell": {"a": 3.604, "c": 10.624}, "sites": [["Hf", "1a", 0, 0, 0], ["Ni", "1c", 0.5, 0.5, 0], ["Ni", "2e", 0, 0.5, 0.5], ["Ni", "2h", 0.5, 0.5, 0.339], ["Ni", "4i", 0, 0.5, 0.1783], ["Al", "2g", 0, 0, 0.3395]], "relaxed_in": "r²SCAN", "starting_structure": "a calculated one from the Alexandria database"}, "ground_state": {"method": "r²SCAN", "program": "dft", "energy_above_hull_meV_per_atom": 8}, "notes_on_the_results": {"notes": ["By their coarse meshes of k-points, the list's energies can be several meV off.", "The polarisation is averaged over about 0.1 eV, and is negative since it favours the minority spin.", "The magnetic order is undecided, since the lowest states are too close to rank with confidence. One of them has opposed spins and no net moment, and the values are for another.", "This is the lowest state found from 20 collinear starts. The list's distances and energies, per magnetic atom, are from rougher runs with fewer k-points, on the structure relaxed from parallel spins. With the full k-points, and relaxed only where that promised a gain, the best other state lies 1.9 meV per magnetic atom higher. The atoms that count as magnetic here are 4/9 of the Ni."]}}